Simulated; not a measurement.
{"formula": "Y6ZnIn", "space_group": "I4/mmm", "property": "altermagnetism and spin splitting", "method": {"name": "r²SCAN", "program": "dft", "known_error": "Its classing of a given order agreed with a second analysis for all 137 antiferromagnets in our tests, so it is as sure as the calculated order and structure."}, "caution": "The crystal's structure or ground state is in some doubt; see the notes after the results.", "values": {"is_altermagnet": false, "largest_spin_moment_within_a_sphere_μB": 0.39}, "structure": {"cell": {"a": 5.311, "c": 16.48}, "sites": [["Y", "4e", 0, 0, 0.2514], ["Y", "8g", 0, 0.5, 0.1083], ["Zn", "2a", 0, 0, 0], ["In", "2b", 0, 0, 0.5]], "relaxed_in": "r²SCAN", "starting_structure": "a calculated one from the Alexandria database"}, "ground_state": {"method": "r²SCAN", "program": "dft", "energy_above_hull_meV_per_atom": 54, "magnetic_order": "antiferromagnetic"}, "notes_on_the_results": {"notes": ["In the calculated order, spins are parallel out to 3.76 Å, and opposed in all of the Y2–Y2 pairs at 4.67 Å and in none at 5.18 Å. An element's sites are numbered as they come in the structure. The real crystal's pattern can be another.", "It isn't an altermagnet, since a translation takes one spin's atoms to the other's, which makes the two spins' bands the same at every k-point. None of the orders that were searched is one.", "The remaining notes are on the crystal's structure and ground state.", "DFT often gives a metal weak moments that the real one lacks, so this one's may not be real."]}}